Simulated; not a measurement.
{"property": "capture of carriers at a defect's level", "host": "germanium", "formula": "Ge", "space_group": "Fd-3m", "defect": "In on a site of Ge next to In on a site of Ge", "symbol": "In_Ge–In_Ge", "level": "(-1/-2)", "series": ["Capture at the levels of In_Ge–In_Ge in germanium", "Capture at the (-1/-2) level of In_Ge in germanium, alone and with a neighbouring defect"], "method": "Every value is calculated by DFT, and not measured, in our plane-wave PAW DFT code. Each is under its method's name: the screened hybrid HSE06; DD-r²SCAN, which is r²SCAN with a share of 1/ε∞ = 0.065 of unscreened exact exchange; the middle-range hybrid HISS; or plain r²SCAN, whose gap is too narrow. The cell has 216 sites, on the measured lattice (at 298 K, doi:10.1107/S0021889875010965), with a shifted 2×2×2 k-mesh and smooth cutoffs centred on 360 eV (HSE06 and HISS) and 390 eV (DD-r²SCAN and r²SCAN). The defect's runs and the band edges take large frozen cores for Ge. Each charge's start came from a search of many sites, shapes and spins in r²SCAN and HSE06, on an earlier build. HSE06 relaxed those starts. To find two states that a downhill path joins, one charge's structure is then given the other charge and relaxed. Each method relaxed both states at those spins, and followed each along the line through the minima, with closed shells kept unpolarised. Lower electronic states were searched for at both minima's structures, and not at the other points. The points take a looser SCF tolerance than the default, which moved a test's energy by under 0.2 meV. Where the carrier leaves its orbital on the defect, the difference of the two curves is extended as a straight line. Levels have Kumagai and Oba's correction (Phys. Rev. B 89, 195205), and count from that method's own band edges. Cross-sections follow Alkauskas, Yan and Van de Walle (Phys. Rev. B 90, 075202), on each method's anharmonic curves. All take HSE06's electron–phonon coupling with the bands within 26 meV of the edge, uncorrected for the cell's charge, and a point charge's Sommerfeld factor at HSE06's harmonic mean mass. That analysis is by our own code. There is no spin–orbit coupling, dispersion term, vibrational entropy or narrowing of the gap by vibrations.", "lab_check": {"result": "This kind missed most of the marks that were set before it was compared with measurements. Only its levels passed. The figures are HSE06's, mostly for Si, Ge and GaN, and no gate oxide or silicon nitride was checked.", "levels": "Passed in HSE06 and DD-r²SCAN, and missed in the other two. 55 of 57 were found, and missed by 0.13 eV on average (10% of the gap), and by up to 0.67. DD-r²SCAN's missed by 0.13, HISS's by 0.18 and r²SCAN's by 0.28. Differences within a host missed by 0.14 eV, which is 90% of their mean size, though those over 0.2 eV had the right sign in 93% of pairs. The only three in oxides (Ga₂O₃ and ZnO) were all about 0.4 eV too shallow (34 to 71% of their depth). HSE06's gaps of GaN and AlN are 8% too narrow, and the other hybrids' 5 to 16% too wide. Oxides' gaps may be further off.", "relaxation_energies": "Missed. 20 were too large by 0.17 eV on average (53% of the measured mean), as an offset and not a factor, and the other hybrids' were larger still. In GaN about 0.07 eV of that comes from how the measured ones are defined. Changes within a host were good to 28%, and those over 0.1 eV had the right sign in 96% of pairs. Ten phonon energies were 37% too low, largely as they leave out the ions beyond the cell.", "light": "Missed. All 16 energies were too low, by 0.45 eV on average (17%; DD-r²SCAN's missed by 12% and HISS's by 11%) and by up to 1.3 in ZnO, though changes over 0.2 eV within a host all had the right sign. Ten widths in GaN were within 11% on average, but their order was unreliable.", "cross_sections": "Missed badly. 30 of 44 got a value. The 16 that release under three times their relaxation energy were off by a median factor of 10, and by up to 10⁵. The other 14 were off by a median factor of about 6,000, and by up to 10¹⁰ or more, nearly all too low, as were all 7 at attractive centres.", "barriers": "Missed. The cross-sections' own had a value for only 11, which missed by 0.02 eV on average, or as much as their size. Of the 16 classical barriers on the curves, 8 were under 0.1 eV, and the rest were 0.12 to 2.3 eV. So a high barrier or a small cross-section here doesn't show that the real capture is slow."}, "known_error": "A random sample, of 69 levels of 25 defects, was repeated in HSE06 in a cell about twice as large, at one k-point. In gaps over 2 eV the levels moved by 0.3% of the gap on average, the relaxation energies by 1.5% of their mean and the barriers by 5% of theirs. In narrower gaps those were 1.3%, 7% and 27%, the last mostly in a few cases. Cross-sections typically moved under twofold, but at worst by over 10⁵ (in Ge). By the later, fuller set of those repeats, about one in nine distances between the minima, and one in seven Huang–Rhys factors, moved by 10% or more. Searching 26 crossings in all coordinates changed their barriers by about 20% of their mean, and lowered 5 by over 0.1 eV. In a small cell, VASP's HSE06 repeated 172 sums of the two relaxation energies to 0.3% of their mean in the wider gaps, and to 0.5% in the narrower. In one more it ended in another electronic state, and was 55% higher. A barrier that rests on an extended curve is rough. Searching 61 defects again, with three times the random moves, found a lower state at 7 of their 183 stable charges (4%).", "definitions": "Q is the mass-weighted distance along the straight line from the higher charge's minimum (x = 0) to the lower's (x = 1). A charge's relaxation energy is its energy at the other's structure above its own minimum. Its phonon energy is from the cell's curvature along Q about that minimum, and its Huang–Rhys factor counts the phonons in its relaxation. A barrier on the curves is the least classical energy at which the two states meet, with the carrier at its band's edge. Tunnelling or a crossing off the line can make a real activation energy far lower, and a repulsive centre's field adds to it. Marcus's is (released − λ)²/4λ, for the mean relaxation energy λ, where the two are within twofold. A capture is inverted if it releases more than the final charge's relaxation energy. Light's energies are vertical ones, between the level and that band's edge. They're given where they lie in the gap and both charges keep the carrier on the defect, and don't show that it glows. A width is at half height, for a Gaussian. It takes one vibration along the line for all those in the cell, and so is narrower than they would give wherever soft and stiff ones both take part. A cross-section is for direct capture by many phonons alone, into one final structure, and is the coefficient over √(3kT/m), with the density-of-states mass. It leaves out capture through excited or hydrogen-like states, other vibrations, Auger capture and light, so a real one can be far larger. The carrier is taken to be in its band, though many oxides trap holes by themselves. A host's atom between the sites, with an empty site beside it, has sometimes just swung aside by about 1 Å, with its bonds whole. A small v is a vacancy.", "notes_with_values_in_HSE06_unless_they_name_another_method": ["Some of these results are doubtful; see the notes after them."], "band_gap_eV": {"HSE06": 0.79, "DD-r²SCAN": 0.7, "HISS": 1.06, "r²SCAN": 0.45}, "level_above_valence_band_eV": {"HSE06": 0.6, "DD-r²SCAN": 0.57, "HISS": 0.74, "r²SCAN": 0.45}, "distance_between_the_minima_u½Å": {"HSE06": 2.33, "DD-r²SCAN": 2.19, "HISS": 2.3, "r²SCAN": 2.1}, "longest_move_of_an_atom_Å": {"HSE06": 0.08, "DD-r²SCAN": 0.07, "HISS": 0.08, "r²SCAN": 0.06}, "states": [{"charge": -1, "net_spin_μB": 1, "structure_in_HSE06": "One In lies on a 4-fold site of Ge, with 3 Ge at 2.54 Å and 1 In at 2.79 Å. One In lies on a 4-fold site of Ge, with 3 Ge at 2.54 Å and 1 In at 2.79 Å. Those two atoms are 2.79 Å apart.", "relaxation_energy_eV": {"HSE06": 0.14, "DD-r²SCAN": 0.13, "HISS": 0.17, "r²SCAN": 0.11}, "phonon_energy_meV": {"HSE06": 14, "DD-r²SCAN": 15, "HISS": 16, "r²SCAN": 14}, "Huang_Rhys_factor": {"HSE06": 9.9, "DD-r²SCAN": 8.8, "HISS": 11.0, "r²SCAN": 7.4}}, {"charge": -2, "net_spin_μB": 0, "structure_in_HSE06": "One In lies on a 4-fold site of Ge, with 3 Ge at 2.54 Å and 1 In at 2.64 Å. One In lies on a 4-fold site of Ge, with 3 Ge at 2.54 Å and 1 In at 2.64 Å. Those two atoms are 2.64 Å apart.", "relaxation_energy_eV": {"HSE06": 0.16, "DD-r²SCAN": 0.14, "HISS": 0.18, "r²SCAN": 0.12}, "phonon_energy_meV": {"HSE06": 16, "DD-r²SCAN": 16, "HISS": 18, "r²SCAN": 16}, "Huang_Rhys_factor": {"HSE06": 9.7, "DD-r²SCAN": 8.7, "HISS": 10.0, "r²SCAN": 7.8}}], "electron_capture": {"reaction": "In_Ge–In_Ge(-1) + e⁻ → In_Ge–In_Ge(-2)", "centre": "repulsive", "energy_released_eV": {"HSE06": 0.19, "DD-r²SCAN": 0.14, "HISS": 0.32, "r²SCAN": 0.0}, "barrier_on_the_curves_eV": {"HSE06": 0.0, "DD-r²SCAN": 0.0, "HISS": 0.03, "r²SCAN": 0.03}, "Marcus's_barrier_eV": {"HSE06": 0.0, "DD-r²SCAN": 0.0, "HISS": 0.03, "r²SCAN": 0.03}, "emitted_light_eV": {"HISS": 0.14}, "absorbed_light_that_frees_the_carrier_eV": {"HSE06": 0.33, "DD-r²SCAN": 0.27, "HISS": 0.49, "r²SCAN": 0.1}, "direct_multiphonon_cross_section_at_300_K_cm²": {"HSE06": 6.4e-17, "DD-r²SCAN": 4.9e-17, "HISS": 3.9e-17, "r²SCAN": 3.7e-18}, "its_range_among_the_hybrids_in_decades": 0.2, "in_HSE06": {"coupling_eV_per_u½Å": 0.0028, "coupling_taken_at": "In_Ge–In_Ge(-2)", "Sommerfeld_factor_at_300_K": 0.17, "coefficient_at_300_K_cm³_per_s": 1.6e-09, "cross_section_cm²": {"150 K": 5.7e-17, "450 K": 6e-17}, "its_activation_energy_near_300_K_eV": 0.0}}, "hole_capture": {"reaction": "In_Ge–In_Ge(-2) + h⁺ → In_Ge–In_Ge(-1)", "centre": "attractive", "energy_released_eV": {"HSE06": 0.6, "DD-r²SCAN": 0.57, "HISS": 0.74, "r²SCAN": 0.45}, "barrier_rests_on_an_extended_curve_in": "HSE06, DD-r²SCAN, HISS and r²SCAN", "barrier_on_the_curves_eV": {"HSE06": 0.5, "DD-r²SCAN": 0.51, "HISS": "0.7 to 1.6, by where the extension begins", "r²SCAN": "0.3 to 0.7, by where the extension begins"}, "Marcus's_barrier_eV": {"HSE06": 0.33, "DD-r²SCAN": 0.34, "HISS": 0.46, "r²SCAN": 0.24}, "emitted_light_eV": {"HSE06": 0.46, "DD-r²SCAN": 0.44, "HISS": 0.58, "r²SCAN": 0.34}, "its_width_at_0_K_eV": {"HSE06": 0.11, "DD-r²SCAN": 0.1, "HISS": 0.12}, "absorbed_light_that_frees_the_carrier_eV": {"HSE06": 0.76, "HISS": 0.92}, "doubts_on_the_cross_section": "In HSE06 the capture releases over three times its relaxation energy, where one vibration gives far too little, and other routes usually take over. An attractive centre often captures much faster through its hydrogen-like states.", "direct_multiphonon_cross_section_at_300_K_cm²": {"HSE06": 4.4e-19, "DD-r²SCAN": 4.2e-19}, "its_range_among_the_hybrids_in_decades": 0.0, "in_HSE06": {"coupling_eV_per_u½Å": 0.022, "coupling_taken_at": "In_Ge–In_Ge(-1)", "Sommerfeld_factor_at_300_K": 5.9, "coefficient_at_300_K_cm³_per_s": 8.3e-12, "cross_section_cm²": {"150 K": 1.9e-21, "450 K": 9.7e-18}, "its_activation_energy_near_300_K_eV": 0.21}}, "agreement_between_methods": {"the_level_lies": {"in the gap's upper half": "HSE06, DD-r²SCAN and HISS", "outside the gap": "r²SCAN"}, "the_lower_barrier_on_the_curves_is": {"the electron's": "HSE06 and DD-r²SCAN"}, "the_electron's_capture_is": {"inverted": "HSE06 and HISS", "not inverted": "DD-r²SCAN and r²SCAN"}, "the_hole's_capture_is": {"inverted": "HSE06, DD-r²SCAN, HISS and r²SCAN"}, "range_of_λ_among_the_hybrids_as_percent_of_its_mean": 25}, "atoms_in_HSE06": {"orbital_that_takes_the_carrier": "By Löwdin's projections at x = 0.5 and one k-point, which can make like atoms differ, it has 21% on In1 (mostly p) and 21% on In2 (mostly p), and 12% on the half of the atoms that is furthest from the defect.", "bonds_and_near_distances_that_change_most_Å_from_-1_to_-2": ["In1–In2 2.787 → 2.636", "Ge4–Ge9 2.442 → 2.419", "Ge1–Ge10 2.442 → 2.419", "Ge2–Ge11 2.442 → 2.419", "Ge6–Ge8 2.442 → 2.419", "Ge5–Ge7 2.442 → 2.419"], "columns": "atom | place at x = 0, in Å from the defect's middle | move to x = 1, in Å | moments at x = 0 and 1, in μB", "nearest_atoms": ["In1 | 0.80 0.81 0.81 | -0.04 -0.04 -0.04 | 0.21 0.00", "In2 | -0.80 -0.81 -0.81 | 0.04 0.04 0.04 | 0.21 0.00", "Ge1 | 0.82 -2.19 -2.19 | -0.06 -0.01 -0.01 | 0.03 0.00", "Ge2 | -2.19 0.82 -2.19 | -0.01 -0.06 -0.01 | 0.03 0.00", "Ge3 | -0.82 2.19 2.19 | 0.06 0.01 0.01 | 0.03 0.00", "Ge4 | -2.19 -2.19 0.82 | -0.01 -0.01 -0.06 | 0.03 0.00", "Ge5 | 2.19 -0.82 2.19 | 0.01 0.06 0.01 | 0.03 0.00", "Ge6 | 2.19 2.19 -0.82 | 0.01 0.01 0.06 | 0.03 0.00", "Ge7 | 3.55 0.67 3.55 | 0.02 0.00 0.02 | 0.03 0.00", "Ge8 | 3.55 3.55 0.67 | 0.02 0.02 0.00 | 0.03 0.00", "Ge9 | -3.55 -3.55 -0.67 | -0.02 -0.02 0.00 | 0.03 0.00", "Ge10 | -0.67 -3.55 -3.55 | 0.00 -0.02 -0.02 | 0.03 0.00", "Ge11 | -3.55 -0.67 -3.55 | -0.02 0.00 -0.02 | 0.03 0.00"]}, "curves_in_HSE06": {"columns": "x | Q in u½Å | the cell's energy in eV above its own minimum, of In_Ge–In_Ge(-1) | of In_Ge–In_Ge(-2). Brackets mark a point that the curve leaves out, as one charge's electrons are changing their state there or before it, and a dash one that wasn't obtained.", "points": ["-5.47 | -12.75 | 2.916 | –", "-3.42 | -7.97 | 1.282 | –", "-2.16 | -5.04 | 0.581 | (1.125)", "-1.00 | -2.34 | 0.132 | 0.579", "0.00 | 0.00 | 0.000 | 0.158", "0.25 | 0.58 | 0.009 | 0.091", "0.50 | 1.17 | 0.035 | 0.042", "0.75 | 1.75 | 0.079 | 0.011", "1.00 | 2.33 | 0.143 | 0.000", "1.91 | 4.46 | (0.511) | 0.160", "2.74 | 6.38 | (1.041) | 0.637", "3.49 | 8.13 | – | 1.442", "4.21 | 9.81 | – | 2.652"]}, "host_crystal": {"primitive_cell_Å": ["0.0000 2.8289 -2.8289", "-2.8285 -2.8288 0.0000", "0.0000 2.8289 2.8289"], "supercell_matrix": [[3, 6, 3], [3, 0, 3], [3, 0, -3]], "nearest_image_Å": 17, "means_over_directions_in_HSE06": {"optical_permittivity": 15.36, "static_permittivity": 15.4}, "masses_of_one_band_and_valley_in_HSE06": {"electron": {"density_of_states": 0.21, "harmonic_mean": 0.12}, "hole": {"density_of_states": 0.39, "harmonic_mean": 0.077}}}, "notes_on_the_results": {"notes_with_values_in_HSE06_unless_they_name_another_method": ["In the search for starts this pair at -1 and -2 lay above its separated parts at every Fermi level, so there it isn't bound, and would last only while they can't move.", "In HISS and r²SCAN the range of the hole's barrier includes an extension from a point at which two orbitals seem to mix, which tends to be too high.", "In r²SCAN the level lies outside the gap, so one of the two charges would give up its carrier to a band.", "In r²SCAN the curves leave out one or more points at or between the minima, from where the energy or slope breaks from their trend, so barriers beyond that are less sure."]}, "run_times": ["HSE06 relaxation and search for lower electronic states in our DFT code, 3 runs (216 atoms): 31 to 43 s each on one H100.", "HSE06 in our DFT code: both charges' relaxations, the points of both curves, and the searches for lower electronic states (216 atoms): 396 s on one H100.", "HSE06 relaxation of the perfect supercell, and band edges in the primitive cell, in our DFT code (216 atoms): 15 s on one H100.", "HSE06 electron–phonon couplings with the band edges in our DFT code (216 atoms): 280 s on one H100.", "DD-r²SCAN in our DFT code: both charges' relaxations, the points of both curves, and the searches for lower electronic states (216 atoms): 510 s on one H100.", "DD-r²SCAN relaxation of the perfect supercell, and band edges in the primitive cell, in our DFT code (216 atoms): 21 s on one H200.", "HISS in our DFT code: both charges' relaxations, the points of both curves, and the searches for lower electronic states (216 atoms): 376 s on one H100.", "HISS relaxation of the perfect supercell, and band edges in the primitive cell, in our DFT code (216 atoms): 36 s on one H200.", "r²SCAN in our DFT code: both charges' relaxations, the points of both curves, and the searches for lower electronic states (216 atoms): 3,344 s on 32 vCPUs (AMD EPYC 9755).", "r²SCAN relaxation of the perfect supercell, and band edges in the primitive cell, in our DFT code (216 atoms): 46 s on 32 vCPUs (AMD EPYC)."]}